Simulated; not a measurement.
{"formula": "FrMgAlF6", "space_group": "Imma", "property": "refractive index and optical absorption", "method": {"name": "r²SCAN with spin–orbit coupling, by independent particles, with the shift that would give HSE06's gap without the coupling, and without excitons, local fields or phonons", "program": "dft", "known_error": "In our tests it missed 15 measured gaps of compounds of Tl, Pb or Bi by 0.4 eV on average, mostly too low, and eight refractive indices were 4% too high."}, "notes": ["Each transition is smeared by 0.1 eV, which limits how well an onset is placed.", "The onsets rest on HSE06's gap, which is too narrow in such halides, and leave out excitons, which lower a real edge and so take back part of that error. In our tests on five, that gap lay from 1.5 eV under the measured edge of absorption to 0.3 above it.", "The remaining notes are on the crystal's structure and ground state.", "Nearly all the compounds of Fr from which the hull is built are copies of like elements' compounds, so a missing competing phase is likelier than usual.", "The gap of a halide in r²SCAN is typically 25 to 35% too narrow, by our tests."], "values": {"refractive_index_at_long_wavelengths": 1.47, "electronic_permittivity": 2.15, "refractive_index_at_589_nm": 1.47, "refractive_index_at_589_nm_by_polarisation": {"along a": 1.48, "along b": 1.47, "along c": 1.47}, "birefringence_at_long_wavelengths": 0.003, "birefringence_at_589_nm": 0.003, "abbe_number": 100, "onset_of_direct_absorption_at_1_per_μm_eV": 9.02, "onset_above_band_gap_eV": 0.05, "onset_of_direct_absorption_at_10_per_μm_eV": 9.9, "direct_absorption_at_589_nm_per_μm": 0, "efficiency_of_an_ideal_solar_cell_0.5_μm_thick_by_direct_absorption_percent": 0.0}, "structure": {"cell": {"a": 7.052, "b": 7.234, "c": 10.103}, "sites": [["Fr", "4e", 0, 0.25, 0.6246], ["Mg", "4a", 0, 0, 0], ["Al", "4c", 0.25, 0.25, 0.25], ["F", "4e", 0, 0.25, 0.3028], ["F", "4e", 0, 0.25, 0.9267], ["F", "16j", 0.201, 0.0742, 0.1296]], "relaxed_in": "r²SCAN", "starting_structure": "a guess, made by putting other elements into another crystal's structure, with its cell estimated from like compounds, by learned potentials and a fit to DFT's volumes"}, "ground_state": {"method": "r²SCAN", "program": "dft", "energy_above_hull_meV_per_atom": 0, "magnetic_order": "none"}, "notes_on_the_results": {"notes": ["Every transition is moved up by 1.23 eV, which without the coupling would make the least direct gap 9.12 eV, as in HSE06. The coupling narrows r²SCAN's least direct gap by 0.15 eV, to 7.75 eV, which the shift makes 8.97 eV. The band gap is taken as 8.97 eV too, since the change in r²SCAN's would leave the one in HSE06 at 8.99 eV, above that direct gap.", "Some polarisation reaches 1 per μm at 8.98 eV, and at 9.14 eV all of them do, a spread of 0.15 eV. By axis, it is first reached at 9.01 eV along a, 9.14 eV along b and 8.98 eV along c.", "Up to 16 eV, the mean ε₂, smoothed by 0.1 eV, has a peak of 2.7 at 13.0 eV.", "Without the coupling, by the same functional and shift, absorption would reach 1 per μm at 9.16 eV, which is 0.13 eV above its band gap of 9.03 eV; the spread between polarisations would be 0.26 eV; the index at 589 nm would be 1.47; the Abbe number would be 106.5; a film's efficiency would be 0.0%.", "HSE06's own gap with the coupling is 8.81 eV, where this spectrum takes 8.97."]}, "run_times": {"this_property": ["r²SCAN single point (18 atoms, 48 k-points): 18 s on 4 vCPUs (Intel Xeon).", "HSE06 single point with band energies (18 atoms, 3×3×3 k-mesh, bands at 6 k-points): 13 s on 16 vCPUs (AMD EPYC).", "r²SCAN+SOC single point with band energies (18 atoms, 48 k-points, with a search for the band edges over many further k-points): 2.3 min on 16 vCPUs (AMD EPYC).", "r²SCAN+SOC single point with independent-particle optics (18 atoms, 108 k-points, 2,916-point k-mesh for the optics, 134 empty bands): 38 min on 32 vCPUs (Intel Xeon).", "r²SCAN single point with independent-particle optics (18 atoms, 108 k-points, 2,916-point k-mesh for the optics, 67 empty bands): 6.7 min on 16 vCPUs (Intel Xeon).", "r²SCAN single point with independent-particle optics (18 atoms, 4×4×4 k-mesh, 67 empty bands, k·p interpolation between the k-points): 8.6 min on 4 vCPUs (Intel Xeon).", "Together these used 23 vCPU-hours."]}}